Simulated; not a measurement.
{"formula": "Sc2HfPd3Ge3", "space_group": "Amm2", "property": "orbital make-up of the electronic states", "method": {"name": "r²SCAN, with Löwdin's projections of the states", "program": "our DFT code", "known_error": "In our tests on 61 crystals, our DFT code and VASP agreed within 0.05 eV on a centre and 1 point on a share nine times in ten, but another choice of orbitals often changes a share by 10 to 60% of itself, and typically moves a centre by 0.1 eV, or by 0.3 for an early metal's d and 0.7 for a metal's p."}, "notes": ["Our DFT code projects the states on free atoms' orbitals, made orthogonal by Löwdin's method, and our own script averages over energy, so counts and shares are approximate.", "A shell's centre is the mean energy of the middle 80% of its filled states, over all its element's atoms, and its marks are the means around their 10% and 90% points. Its count includes its share of the bonds, so a formally empty shell has one too.", "Energies are from the Fermi level, and states are counted down to −12 eV, or −17 for Sc 3d, Hf 5d, Ge 4s and Ge 4p. A shell may have gaps between its marks, so its centre is a mean and needn't be a level. Weight in a distant band can pull a mark far out, and the centre too.", "Densities of states are of both spins, and are converged to about 5%, except beside narrow peaks and in dips. Those at the Fermi level are averaged over about 0.1 eV, so beside a steep edge they take in its tail.", "The rest of the states lies in shells that aren't named, such as most elements' outer s, or in no orbital, as between the atoms. Most metals' empty p shells aren't projected on, so their neighbours' counts and shares take in part of that weight.", "The d shell of Sc is wide enough to take in part of the neighbours' states, so its weight in the filled states and at the Fermi level can be too high.", "These states are calculated without spin–orbit coupling, which would split Hf 5d."], "structure": {"cell": {"a": 3.871, "b": 11.688, "c": 6.771}, "sites": [["Sc", "4d", 0, 0.2088, 0], ["Hf", "2a", 0, 0, 0.3713], ["Pd", "2b", 0.5, 0, 0.0381], ["Pd", "4e", 0.5, 0.1294, 0.6669], ["Ge", "2a", 0, 0, 0.7831], ["Ge", "4e", 0.5, 0.1641, 0.2931]], "relaxed_in": "r²SCAN", "starting_structure": "a calculated one from the Open Quantum Materials Database"}, "values": {"filled_shells": {"Sc 3d": {"electrons_per_atom": 1.8, "centre_eV": -2.18, "lower_mark_eV": -6.3, "upper_mark_eV": -0.3}, "Hf 5d": {"electrons_per_atom": 3.0, "centre_eV": -2.48, "lower_mark_eV": -7.1, "upper_mark_eV": -0.3}, "Pd 4d": {"electrons_per_atom": 9.2, "centre_eV": -3.58, "lower_mark_eV": -5.1, "upper_mark_eV": -1.8}, "Ge 4s": {"electrons_per_atom": 1.4, "centre_eV": -9.18, "lower_mark_eV": -10.3, "upper_mark_eV": -4.2}, "Ge 4p": {"electrons_per_atom": 3.2, "centre_eV": -3.17, "lower_mark_eV": -5.5, "upper_mark_eV": -0.7}}, "states_at_the_fermi_level_per_eV_per_atom": 0.58, "mean_states_per_eV_per_atom_in_ranges_from_the_fermi_level": {"−1.5 to 0 eV": 0.57, "−0.3 to 0 eV": 0.63, "0 to 0.3 eV": 0.48, "0 to 1.5 eV": 0.44}, "shares_at_the_fermi_level_percent": {"Sc 3d": 25, "Ge 4p": 25, "Pd 4d": 24, "Hf 5d": 20, "Ge 4s": 1, "the rest": 5}, "states_at_the_fermi_level_per_eV_per_atom_of_its_element": {"Sc 3d": 0.67, "Hf 5d": 1.02, "Pd 4d": 0.42, "Ge 4s": 0.02, "Ge 4p": 0.43}}, "ground_state": {"method": "r²SCAN", "program": "our DFT code", "energy_above_hull_meV_per_atom": 11, "magnetic_order": "none"}, "notes_on_the_results": {"notes": ["Within 1.5 eV of the Fermi level the density of states, per eV and atom and averaged over about 0.1 eV, is highest (0.82) at +1.40 eV. Within 1.5 eV of the Fermi level it is lowest (0.22) at +0.70 eV."]}, "run_times": {"this_property": ["Our DFT code, r²SCAN single point with density of states (9 atoms, 324 k-points, 2,057-point k-mesh for the density of states): 50 s on 16 vCPUs (AMD EPYC)."]}}